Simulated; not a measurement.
{"material": "amorphous Hf₀.₉Y₀.₁O₁.₉₅ on GaN", "family": "amorphous insulators on GaN and silicon carbide", "design": {"channel": "GaN", "host": "Hf", "guest": "Y", "share": 0.1, "nitrogen": 0}, "what": "one periodic stack of amorphous Hf₀.₉Y₀.₁O₁.₉₅ and GaN(0001), with two interfaces", "formula": "Ga120Hf32Y4H18N120O79", "method": "Quenched from the melt with the learned potential PET-MAD, and partly relaxed in r²SCAN with the channel's inner planes held. The barriers use this stack's line-up, HSE06 edges for the channel, and dielectric-dependent PBE0 edges for the vibrating glass. The channel is two mirrored halves, whose backs are capped with hydrogen and face each other across a gap.", "check_against_measurements": {"summary": "Barriers for holes were compared with 18 photoemission values from three groups, mostly of simple oxides on GaN. A change of insulator within one group's values was 0.63 eV off, against 1.03 eV for predicting no change, but among the metal oxides alone it was hardly better than predicting no change. Barriers for electrons failed the same check (1.6 eV off, no better than no change), and oxynitrides, the interface's own dipole and the other properties are unchecked.", "properties": {"barrier for holes": {"bar": "missed, with an error in a change of 0.63 eV, where 0.5 was allowed and predicting no change gives 1.03", "least_change_taken_as_resolved": "0.65 eV"}}, "failed": {"barrier for electrons": "an error in a change of 1.63 eV, against a bar of 0.50 and 1.60 for predicting no change"}}, "caveats": ["The hybrid's gaps of these glasses can miss those of real films by about 2 eV either way. Silica's is 9.9 eV against a measured 8.9 (Afanas'ev and Stesmans, 2000), and MgO's barriers on GaN are 2.3 eV for holes and 0.1 for electrons, against a measured 1.2 and 2.8 (Supardan and colleagues, 2019)."], "caution": "Some of these results are doubtful; see the notes after them.", "against_photoemission": "This very pair wasn't compared. In the check's HfO₂ on GaN, the barrier for holes is 0.31 eV above the median of 2 series of measurements (whose values span 1.3 eV). This design may miss by another amount.", "quench_ps": 13.8, "barriers_ev": {"electrons": 1.749, "holes": 1.265}, "r2scan_gap_at_one_k_point_ev": 2.28, "largest_force_left_ev_angstrom": 0.049, "structure_from_learned_potential": {"lattice_angstrom": [[9.567, 5.524, 0.0], [-9.567, 5.524, 0.0], [0.0, 0.0, 44.264]], "sites_fractional": [["Ga", 0.9966, 0.5038, 0.6321], ["Ga", 0.1689, 0.8391, 0.6325], ["Ga", 0.0028, 0.0087, 0.636], ["Ga", 0.175, 0.3421, 0.6331], ["Ga", 0.3335, 0.6703, 0.6342], ["Ga", 0.3399, 0.1743, 0.6348], ["Ga", 0.5049, 0.5083, 0.6336], ["Ga", 0.6648, 0.8343, 0.633], ["Ga", 0.5078, 0.0062, 0.6358], ["Ga", 0.6686, 0.3394, 0.6325], ["Ga", 0.8346, 0.6757, 0.6322], ["Ga", 0.8346, 0.1696, 0.6352], ["N", 0.166, 0.6706, 0.6187], ["N", 0.3399, 0.0067, 0.6207], ["N", 0.1719, 0.1722, 0.6199], ["N", 0.338, 0.507, 0.6189], ["N", 0.4988, 0.838, 0.6195], ["N", 0.5017, 0.3397, 0.6192], ["N", 0.6668, 0.6718, 0.618], ["N", 0.8344, 0.0031, 0.6202], ["N", 0.6718, 0.1728, 0.6195], ["N", 0.8325, 0.506, 0.6179], ["N", 0.0037, 0.8435, 0.6196], ["N", 0.0024, 0.3366, 0.6205], ["Ga", 0.1669, 0.6672, 0.575], ["Ga", 0.3351, 0.0014, 0.5759], ["Ga", 0.1674, 0.1669, 0.5757], ["Ga", 0.3342, 0.5012, 0.5751], ["Ga", 0.4995, 0.834, 0.5755], ["Ga", 0.4999, 0.3341, 0.5752], ["Ga", 0.6662, 0.667, 0.5746], ["Ga", 0.8339, 0.0004, 0.5758], ["Ga", 0.6675, 0.167, 0.5754], ["Ga", 0.833, 0.5007, 0.5745], ["Ga", 0.0005, 0.8351, 0.5754], ["Ga", 0.0, 0.3332, 0.5756], ["N", 0.0, 0.5, 0.5607], ["N", 0.1667, 0.8333, 0.5607], ["N", 0.0, 0.0, 0.5607], ["N", 0.1667, 0.3333, 0.5607], ["N", 0.3333, 0.6667, 0.5607], ["N", 0.3333, 0.1667, 0.5607], ["N", 0.5, 0.5, 0.5607], ["N", 0.6667, 0.8333, 0.5607], ["N", 0.5, 0.0, 0.5607], ["N", 0.6667, 0.3333, 0.5607], ["N", 0.8333, 0.6667, 0.5607], ["N", 0.8333, 0.1667, 0.5607], ["Ga", 0.0, 0.5, 0.5165], ["Ga", 0.1667, 0.8333, 0.5165], ["Ga", 0.0, 0.0, 0.5165], ["Ga", 0.1667, 0.3333, 0.5165], ["Ga", 0.3333, 0.6667, 0.5165], ["Ga", 0.3333, 0.1667, 0.5165], ["Ga", 0.5, 0.5, 0.5165], ["Ga", 0.6667, 0.8333, 0.5165], ["Ga", 0.5, 0.0, 0.5165], ["Ga", 0.6667, 0.3333, 0.5165], ["Ga", 0.8333, 0.6667, 0.5165], ["Ga", 0.8333, 0.1667, 0.5165], ["N", 0.1667, 0.6667, 0.5021], ["N", 0.3333, 1.0, 0.5021], ["N", 0.1667, 0.1667, 0.5021], ["N", 0.3333, 0.5, 0.5021], ["N", 0.5, 0.8333, 0.5021], ["N", 0.5, 0.3333, 0.5021], ["N", 0.6667, 0.6667, 0.5021], ["N", 0.8333, 1.0, 0.5021], ["N", 0.6667, 0.1667, 0.5021], ["N", 0.8333, 0.5, 0.5021], ["N", 0.0, 0.8333, 0.5021], ["N", 1.0, 0.3333, 0.5021], ["Ga", 0.1667, 0.6667, 0.4578], ["Ga", 0.3333, 1.0, 0.4578], ["Ga", 0.1667, 0.1667, 0.4578], ["Ga", 0.3333, 0.5, 0.4578], ["Ga", 0.5, 0.8333, 0.4578], ["Ga", 0.5, 0.3333, 0.4578], ["Ga", 0.6667, 0.6667, 0.4578], ["Ga", 0.8333, 1.0, 0.4578], ["Ga", 0.6667, 0.1667, 0.4578], ["Ga", 0.8333, 0.5, 0.4578], ["Ga", 0.0, 0.8333, 0.4578], ["Ga", 1.0, 0.3333, 0.4578], ["N", 0.0, 0.5, 0.4434], ["N", 0.1667, 0.8333, 0.4434], ["N", 0.0, 0.0, 0.4434], ["N", 0.1667, 0.3333, 0.4434], ["N", 0.3333, 0.6667, 0.4434], ["N", 0.3333, 0.1667, 0.4434], ["N", 0.5, 0.5, 0.4434], ["N", 0.6667, 0.8333, 0.4434], ["N", 0.5, 0.0, 0.4434], ["N", 0.6667, 0.3333, 0.4434], ["N", 0.8333, 0.6667, 0.4434], ["N", 0.8333, 0.1667, 0.4434], ["Ga", 0.0, 0.5, 0.3992], ["Ga", 0.1667, 0.8333, 0.3992], ["Ga", 0.0, 0.0, 0.3992], ["Ga", 0.1667, 0.3333, 0.3992], ["Ga", 0.3333, 0.6667, 0.3992], ["Ga", 0.3333, 0.1667, 0.3992], ["Ga", 0.5, 0.5, 0.3992], ["Ga", 0.6667, 0.8333, 0.3992], ["Ga", 0.5, 0.0, 0.3992], ["Ga", 0.6667, 0.3333, 0.3992], ["Ga", 0.8333, 0.6667, 0.3992], ["Ga", 0.8333, 0.1667, 0.3992], ["N", 0.1667, 0.6667, 0.3847], ["N", 0.3333, 1.0, 0.3847], ["N", 0.1667, 0.1667, 0.3847], ["N", 0.3333, 0.5, 0.3847], ["N", 0.5, 0.8333, 0.3847], ["N", 0.5, 0.3333, 0.3847], ["N", 0.6667, 0.6667, 0.3847], ["N", 0.8333, 1.0, 0.3847], ["N", 0.6667, 0.1667, 0.3847], ["N", 0.8333, 0.5, 0.3847], ["N", 0.0, 0.8333, 0.3847], ["N", 1.0, 0.3333, 0.3847], ["H", 0.3333, 1.0, 0.3617], ["H", 0.1667, 0.1667, 0.3617], ["H", 0.3333, 0.5, 0.3617], ["H", 0.5, 0.8333, 0.3617], ["H", 0.6667, 0.6667, 0.3617], ["H", 0.6667, 0.1667, 0.3617], ["H", 0.8333, 0.5, 0.3617], ["H", 0.0, 0.8333, 0.3617], ["H", 1.0, 0.3333, 0.3617], ["Ga", 0.0027, 0.4954, 0.0017], ["Ga", 0.1683, 0.8253, 0.0002], ["Ga", 0.002, 0.9964, 0.0004], ["Ga", 0.1652, 0.3291, 0.0026], ["Ga", 0.3325, 0.6596, 0.9998], ["Ga", 0.3391, 0.1649, 0.0006], ["Ga", 0.5005, 0.497, 0.0002], ["Ga", 0.6668, 0.83, 0.0003], ["Ga", 0.5006, 0.9965, 0.9981], ["Ga", 0.6756, 0.33, 0.0005], ["Ga", 0.8327, 0.6621, 0.9996], ["Ga", 0.8325, 0.1592, 0.0022], ["N", 0.1689, 0.6609, 0.0152], ["N", 0.3344, 0.9947, 0.0141], ["N", 0.1701, 0.1624, 0.0144], ["N", 0.3352, 0.4969, 0.0154], ["N", 0.4988, 0.8297, 0.0136], ["N", 0.5069, 0.3326, 0.0138], ["N", 0.6664, 0.6642, 0.0145], ["N", 0.8347, 0.9935, 0.0152], ["N", 0.6647, 0.1588, 0.0151], ["N", 0.8366, 0.4982, 0.0148], ["N", 0.0013, 0.8286, 0.0138], ["N", 0.9973, 0.3273, 0.016], ["Ga", 0.1674, 0.6661, 0.059], ["Ga", 0.3338, 0.9991, 0.0583], ["Ga", 0.1671, 0.1657, 0.0588], ["Ga", 0.3341, 0.5005, 0.059], ["Ga", 0.4998, 0.8333, 0.0581], ["Ga", 0.5012, 0.3336, 0.0584], ["Ga", 0.6666, 0.6664, 0.0585], ["Ga", 0.8336, 0.9989, 0.059], ["Ga", 0.6658, 0.1652, 0.0589], ["Ga", 0.8336, 0.4999, 0.0588], ["Ga", 0.0001, 0.8325, 0.0582], ["Ga", 0.9996, 0.3328, 0.0595], ["N", 0.0, 0.5, 0.0731], ["N", 0.1667, 0.8333, 0.0731], ["N", 0.0, 0.0, 0.0731], ["N", 0.1667, 0.3333, 0.0731], ["N", 0.3333, 0.6667, 0.0731], ["N", 0.3333, 0.1667, 0.0731], ["N", 0.5, 0.5, 0.0731], ["N", 0.6667, 0.8333, 0.0731], ["N", 0.5, 0.0, 0.0731], ["N", 0.6667, 0.3333, 0.0731], ["N", 0.8333, 0.6667, 0.0731], ["N", 0.8333, 0.1667, 0.0731], ["Ga", 0.0, 0.5, 0.1173], ["Ga", 0.1667, 0.8333, 0.1173], ["Ga", 0.0, 0.0, 0.1173], ["Ga", 0.1667, 0.3333, 0.1173], ["Ga", 0.3333, 0.6667, 0.1173], ["Ga", 0.3333, 0.1667, 0.1173], ["Ga", 0.5, 0.5, 0.1173], ["Ga", 0.6667, 0.8333, 0.1173], ["Ga", 0.5, 0.0, 0.1173], ["Ga", 0.6667, 0.3333, 0.1173], ["Ga", 0.8333, 0.6667, 0.1173], ["Ga", 0.8333, 0.1667, 0.1173], ["N", 0.1667, 0.6667, 0.1318], ["N", 0.3333, 1.0, 0.1318], ["N", 0.1667, 0.1667, 0.1318], ["N", 0.3333, 0.5, 0.1318], ["N", 0.5, 0.8333, 0.1318], ["N", 0.5, 0.3333, 0.1318], ["N", 0.6667, 0.6667, 0.1318], ["N", 0.8333, 1.0, 0.1318], ["N", 0.6667, 0.1667, 0.1318], ["N", 0.8333, 0.5, 0.1318], ["N", 0.0, 0.8333, 0.1318], ["N", 1.0, 0.3333, 0.1318], ["Ga", 0.1667, 0.6667, 0.176], ["Ga", 0.3333, 1.0, 0.176], ["Ga", 0.1667, 0.1667, 0.176], ["Ga", 0.3333, 0.5, 0.176], ["Ga", 0.5, 0.8333, 0.176], ["Ga", 0.5, 0.3333, 0.176], ["Ga", 0.6667, 0.6667, 0.176], ["Ga", 0.8333, 1.0, 0.176], ["Ga", 0.6667, 0.1667, 0.176], ["Ga", 0.8333, 0.5, 0.176], ["Ga", 0.0, 0.8333, 0.176], ["Ga", 1.0, 0.3333, 0.176], ["N", 0.0, 0.5, 0.1905], ["N", 0.1667, 0.8333, 0.1905], ["N", 0.0, 0.0, 0.1905], ["N", 0.1667, 0.3333, 0.1905], ["N", 0.3333, 0.6667, 0.1905], ["N", 0.3333, 0.1667, 0.1905], ["N", 0.5, 0.5, 0.1905], ["N", 0.6667, 0.8333, 0.1905], ["N", 0.5, 0.0, 0.1905], ["N", 0.6667, 0.3333, 0.1905], ["N", 0.8333, 0.6667, 0.1905], ["N", 0.8333, 0.1667, 0.1905], ["Ga", 0.0, 0.5, 0.2347], ["Ga", 0.1667, 0.8333, 0.2347], ["Ga", 0.0, 0.0, 0.2347], ["Ga", 0.1667, 0.3333, 0.2347], ["Ga", 0.3333, 0.6667, 0.2347], ["Ga", 0.3333, 0.1667, 0.2347], ["Ga", 0.5, 0.5, 0.2347], ["Ga", 0.6667, 0.8333, 0.2347], ["Ga", 0.5, 0.0, 0.2347], ["Ga", 0.6667, 0.3333, 0.2347], ["Ga", 0.8333, 0.6667, 0.2347], ["Ga", 0.8333, 0.1667, 0.2347], ["N", 0.1667, 0.6667, 0.2492], ["N", 0.3333, 1.0, 0.2492], ["N", 0.1667, 0.1667, 0.2492], ["N", 0.3333, 0.5, 0.2492], ["N", 0.5, 0.8333, 0.2492], ["N", 0.5, 0.3333, 0.2492], ["N", 0.6667, 0.6667, 0.2492], ["N", 0.8333, 1.0, 0.2492], ["N", 0.6667, 0.1667, 0.2492], ["N", 0.8333, 0.5, 0.2492], ["N", 0.0, 0.8333, 0.2492], ["N", 1.0, 0.3333, 0.2492], ["H", 0.3333, 1.0, 0.2722], ["H", 0.1667, 0.1667, 0.2722], ["H", 0.3333, 0.5, 0.2722], ["H", 0.5, 0.8333, 0.2722], ["H", 0.6667, 0.6667, 0.2722], ["H", 0.6667, 0.1667, 0.2722], ["H", 0.8333, 0.5, 0.2722], ["H", 0.0, 0.8333, 0.2722], ["H", 1.0, 0.3333, 0.2722], ["Hf", 0.5811, 0.6738, 0.7092], ["O", 0.7425, 0.3609, 0.7299], ["O", 0.7529, 0.8501, 0.7251], ["O", 0.395, 0.5239, 0.7291], ["Hf", 0.6593, 0.5945, 0.9288], ["O", 0.3636, 0.1879, 0.6775], ["Y", 0.3411, 0.9242, 0.8648], ["Hf", 0.6315, 0.4172, 0.7626], ["Hf", 0.4128, 0.899, 0.7531], ["O", 0.0282, 0.3738, 0.7289], ["O", 0.3214, 0.7651, 0.9029], ["O", 0.9642, 0.827, 0.7932], ["O", 0.975, 0.518, 0.6733], ["O", 0.8757, 0.1028, 0.7375], ["O", 0.0855, 0.7789, 0.9053], ["O", 0.5096, 0.651, 0.9077], ["Hf", 0.8055, 0.5304, 0.6977], ["O", 0.1162, 0.8616, 0.8462], ["O", 0.5649, 0.3546, 0.8471], ["O", 0.5043, 0.9936, 0.9547], ["O", 0.3701, 0.0579, 0.9041], ["O", 0.7859, 0.3066, 0.8454], ["O", 0.555, 0.0388, 0.6768], ["O", 0.372, 0.0187, 0.7247], ["O", 0.0766, 0.5825, 0.7844], ["O", 0.7033, 0.229, 0.9032], ["Hf", 0.4427, 0.42, 0.8219], ["O", 0.4017, 0.7278, 0.7806], ["Hf", 0.1156, 0.1931, 0.8777], ["O", 0.9207, 0.4874, 0.9055], ["O", 0.486, 0.4989, 0.958], ["O", 0.8139, 0.6782, 0.6727], ["O", 0.1664, 0.3458, 0.9622], ["Hf", 0.36, 0.3558, 0.7037], ["Hf", 0.164, 0.989, 0.8105], ["O", 0.9768, 0.6293, 0.7233], ["Hf", 0.7709, 0.6869, 0.8112], ["O", 0.9578, 0.3068, 0.7905], ["Hf", 0.688, 0.9831, 0.7046], ["O", 0.1802, 0.499, 0.9069], ["O", 0.7457, 0.6062, 0.8866], ["Hf", 0.8448, 0.9948, 0.9332], ["O", 0.2282, 0.8954, 0.7787], ["Hf", 0.2588, 0.5741, 0.8642], ["O", 0.8367, 0.572, 0.7828], ["O", 0.1875, 0.1628, 0.8373], ["O", 0.0076, 0.4893, 0.9597], ["Hf", 0.892, 0.9342, 0.7593], ["O", 0.2539, 0.2748, 0.9106], ["O", 0.4027, 0.7609, 0.8454], ["Hf", 0.0874, 0.2509, 0.8105], ["Hf", 0.5459, 0.185, 0.7051], ["Hf", 0.9222, 0.4692, 0.8139], ["O", 0.2735, 0.4048, 0.7954], ["Hf", 0.1256, 0.6451, 0.9278], ["O", 0.2998, 0.6532, 0.6747], ["Hf", 0.3054, 0.4488, 0.9331], ["O", 0.665, 0.8448, 0.9579], ["O", 0.168, 0.8366, 0.675], ["O", 0.8349, 0.8221, 0.8475], ["O", 0.3329, 0.658, 0.9568], ["O", 0.0481, 0.0001, 0.8922], ["Hf", 0.0439, 0.7268, 0.7631], ["O", 0.1947, 0.3471, 0.6753], ["Hf", 0.9502, 0.7811, 0.8756], ["Hf", 0.7617, 0.1262, 0.8684], ["O", 0.8441, 0.1533, 0.6779], ["Hf", 0.7344, 0.4208, 0.8775], ["O", 0.1676, 0.8058, 0.9589], ["O", 0.6819, 0.5721, 0.7278], ["O", 0.5927, 0.3879, 0.9146], ["O", 0.6366, 0.8214, 0.6742], ["O", 0.7975, 0.636, 0.9593], ["Hf", 0.8684, 0.3179, 0.9341], ["O", 0.1823, 0.2038, 0.7241], ["O", 0.5632, 0.0765, 0.8559], ["O", 0.9667, 0.1966, 0.849], ["O", 0.5893, 0.5423, 0.7902], ["O", 0.5691, 0.6371, 0.8386], ["O", 0.6935, 0.9421, 0.8458], ["O", 0.8647, 0.5857, 0.8424], ["O", 0.4822, 0.3057, 0.7295], ["Y", 0.2349, 0.5357, 0.7608], ["O", 0.0263, 0.046, 0.6772], ["Hf", 0.0309, 0.2173, 0.7011], ["O", 0.6411, 0.1035, 0.7341], ["Hf", 0.5217, 0.1897, 0.9313], ["O", 0.7033, 0.3011, 0.9598], ["O", 0.4721, 0.2846, 0.7929], ["Hf", 0.4884, 0.8244, 0.9319], ["O", 0.2889, 0.4164, 0.8553], ["O", 0.5437, 0.9994, 0.7928], ["O", 0.358, 0.0569, 0.8261], ["O", 0.7244, 0.3079, 0.7869], ["O", 0.0518, 0.0881, 0.7864], ["Hf", 0.1504, 0.6669, 0.6944], ["Hf", 0.5623, 0.1888, 0.8192], ["O", 0.6672, 0.3464, 0.6743], ["Y", 0.1763, 0.9888, 0.9315], ["O", 0.0888, 0.5153, 0.8424], ["Hf", 0.6613, 0.7806, 0.8734], ["O", 0.9988, 0.9956, 0.958], ["O", 0.5025, 0.5153, 0.6758], ["O", 0.0194, 0.8844, 0.7383], ["O", 0.657, 0.9432, 0.9027], ["O", 0.9194, 0.1736, 0.9056], ["O", 0.7266, 0.833, 0.7897], ["O", 0.8016, 0.816, 0.9092], ["Hf", 0.8399, 0.2662, 0.7514], ["O", 0.5123, 0.8275, 0.7253], ["Hf", 0.5506, 0.8351, 0.8102], ["Y", 0.1756, 0.0057, 0.7047], ["O", 0.8404, 0.1481, 0.9606], ["O", 0.2291, 0.7233, 0.737], ["O", 0.3625, 0.1565, 0.9593]]}, "structure_after_r2scan": {"lattice_angstrom": [[9.567, 5.524, 0.0], [-9.567, 5.524, 0.0], [0.0, 0.0, 44.264]], "sites_fractional": [["Ga", 0.9936, 0.5011, 0.6321], ["Ga", 0.166, 0.8361, 0.6325], ["Ga", 0.9997, 0.0059, 0.6357], ["Ga", 0.1715, 0.3392, 0.6332], ["Ga", 0.3304, 0.6674, 0.6341], ["Ga", 0.3364, 0.1715, 0.6346], ["Ga", 0.5017, 0.5052, 0.6336], ["Ga", 0.6617, 0.8316, 0.6331], ["Ga", 0.5046, 0.0036, 0.6355], ["Ga", 0.6656, 0.3364, 0.6324], ["Ga", 0.8313, 0.6727, 0.6321], ["Ga", 0.8316, 0.1663, 0.635], ["N", 0.1632, 0.668, 0.6186], ["N", 0.3369, 0.0041, 0.6207], ["N", 0.1689, 0.1699, 0.6198], ["N", 0.3351, 0.5042, 0.6189], ["N", 0.4961, 0.8355, 0.6195], ["N", 0.499, 0.337, 0.6192], ["N", 0.6636, 0.6691, 0.618], ["N", 0.8313, 0.0001, 0.6201], ["N", 0.6692, 0.1703, 0.6195], ["N", 0.8296, 0.5033, 0.6179], ["N", 0.001, 0.8406, 0.6196], ["N", 0.9995, 0.334, 0.6205], ["Ga", 0.1666, 0.6669, 0.575], ["Ga", 0.3347, 0.001, 0.5759], ["Ga", 0.1671, 0.1667, 0.5757], ["Ga", 0.3339, 0.5008, 0.5752], ["Ga", 0.4992, 0.8338, 0.5756], ["Ga", 0.4996, 0.3339, 0.5752], ["Ga", 0.6658, 0.6668, 0.5747], ["Ga", 0.8334, 0.9999, 0.5758], ["Ga", 0.6672, 0.1668, 0.5755], ["Ga", 0.8327, 0.5004, 0.5746], ["Ga", 0.0002, 0.8348, 0.5754], ["Ga", 0.9997, 0.3329, 0.5757], ["N", 0.0, 0.5, 0.5607], ["N", 0.1667, 0.8333, 0.5607], ["N", 0.0, 0.0, 0.5607], ["N", 0.1667, 0.3333, 0.5607], ["N", 0.3333, 0.6667, 0.5607], ["N", 0.3333, 0.1667, 0.5607], ["N", 0.5, 0.5, 0.5607], ["N", 0.6667, 0.8333, 0.5607], ["N", 0.5, 0.0, 0.5607], ["N", 0.6667, 0.3333, 0.5607], ["N", 0.8333, 0.6667, 0.5607], ["N", 0.8333, 0.1667, 0.5607], ["Ga", 0.0, 0.5, 0.5165], ["Ga", 0.1667, 0.8333, 0.5165], ["Ga", 0.0, 0.0, 0.5165], ["Ga", 0.1667, 0.3333, 0.5165], ["Ga", 0.3333, 0.6667, 0.5165], ["Ga", 0.3333, 0.1667, 0.5165], ["Ga", 0.5, 0.5, 0.5165], ["Ga", 0.6667, 0.8333, 0.5165], ["Ga", 0.5, 0.0, 0.5165], ["Ga", 0.6667, 0.3333, 0.5165], ["Ga", 0.8333, 0.6667, 0.5165], ["Ga", 0.8333, 0.1667, 0.5165], ["N", 0.1667, 0.6667, 0.5021], ["N", 0.3333, 1.0, 0.5021], ["N", 0.1667, 0.1667, 0.5021], ["N", 0.3333, 0.5, 0.5021], ["N", 0.5, 0.8333, 0.5021], ["N", 0.5, 0.3333, 0.5021], ["N", 0.6667, 0.6667, 0.5021], ["N", 0.8333, 1.0, 0.5021], ["N", 0.6667, 0.1667, 0.5021], ["N", 0.8333, 0.5, 0.5021], ["N", 0.0, 0.8333, 0.5021], ["N", 1.0, 0.3333, 0.5021], ["Ga", 0.1667, 0.6667, 0.4578], ["Ga", 0.3333, 1.0, 0.4578], ["Ga", 0.1667, 0.1667, 0.4578], ["Ga", 0.3333, 0.5, 0.4578], ["Ga", 0.5, 0.8333, 0.4578], ["Ga", 0.5, 0.3333, 0.4578], ["Ga", 0.6667, 0.6667, 0.4578], ["Ga", 0.8333, 1.0, 0.4578], ["Ga", 0.6667, 0.1667, 0.4578], ["Ga", 0.8333, 0.5, 0.4578], ["Ga", 0.0, 0.8333, 0.4578], ["Ga", 1.0, 0.3333, 0.4578], ["N", 0.0, 0.5, 0.4434], ["N", 0.1667, 0.8333, 0.4434], ["N", 0.0, 0.0, 0.4434], ["N", 0.1667, 0.3333, 0.4434], ["N", 0.3333, 0.6667, 0.4434], ["N", 0.3333, 0.1667, 0.4434], ["N", 0.5, 0.5, 0.4434], ["N", 0.6667, 0.8333, 0.4434], ["N", 0.5, 0.0, 0.4434], ["N", 0.6667, 0.3333, 0.4434], ["N", 0.8333, 0.6667, 0.4434], ["N", 0.8333, 0.1667, 0.4434], ["Ga", 0.0, 0.5, 0.3992], ["Ga", 0.1667, 0.8333, 0.3992], ["Ga", 0.0, 0.0, 0.3992], ["Ga", 0.1667, 0.3333, 0.3992], ["Ga", 0.3333, 0.6667, 0.3992], ["Ga", 0.3333, 0.1667, 0.3992], ["Ga", 0.5, 0.5, 0.3992], ["Ga", 0.6667, 0.8333, 0.3992], ["Ga", 0.5, 0.0, 0.3992], ["Ga", 0.6667, 0.3333, 0.3992], ["Ga", 0.8333, 0.6667, 0.3992], ["Ga", 0.8333, 0.1667, 0.3992], ["N", 0.1667, 0.6667, 0.3847], ["N", 0.3333, 1.0, 0.3847], ["N", 0.1667, 0.1667, 0.3847], ["N", 0.3333, 0.5, 0.3847], ["N", 0.5, 0.8333, 0.3847], ["N", 0.5, 0.3333, 0.3847], ["N", 0.6667, 0.6667, 0.3847], ["N", 0.8333, 1.0, 0.3847], ["N", 0.6667, 0.1667, 0.3847], ["N", 0.8333, 0.5, 0.3847], ["N", 0.0, 0.8333, 0.3847], ["N", 1.0, 0.3333, 0.3847], ["H", 0.3333, 1.0, 0.3617], ["H", 0.1667, 0.1667, 0.3617], ["H", 0.3333, 0.5, 0.3617], ["H", 0.5, 0.8333, 0.3617], ["H", 0.6667, 0.6667, 0.3617], ["H", 0.6667, 0.1667, 0.3617], ["H", 0.8333, 0.5, 0.3617], ["H", 0.0, 0.8333, 0.3617], ["H", 1.0, 0.3333, 0.3617], ["Ga", 0.0023, 0.497, 0.0013], ["Ga", 0.1675, 0.827, 0.0001], ["Ga", 0.0013, 0.9977, 0.0003], ["Ga", 0.165, 0.331, 0.0022], ["Ga", 0.3325, 0.6616, 0.9997], ["Ga", 0.3385, 0.1664, 0.0005], ["Ga", 0.4996, 0.4984, 0.0001], ["Ga", 0.6667, 0.8317, 0.0001], ["Ga", 0.5002, 0.9982, 0.9981], ["Ga", 0.675, 0.3313, 0.0003], ["Ga", 0.832, 0.6631, 0.9994], ["Ga", 0.8321, 0.161, 0.0018], ["N", 0.1685, 0.6626, 0.015], ["N", 0.3341, 0.9963, 0.0141], ["N", 0.1696, 0.1641, 0.0143], ["N", 0.3347, 0.4986, 0.0153], ["N", 0.4989, 0.8315, 0.0135], ["N", 0.5066, 0.3342, 0.0137], ["N", 0.6659, 0.6654, 0.0144], ["N", 0.8344, 0.9954, 0.015], ["N", 0.6647, 0.1604, 0.015], ["N", 0.8364, 0.4995, 0.0147], ["N", 0.0005, 0.8298, 0.0138], ["N", 0.9971, 0.329, 0.0158], ["Ga", 0.1672, 0.6663, 0.0588], ["Ga", 0.3339, 0.9992, 0.0582], ["Ga", 0.1671, 0.1661, 0.0586], ["Ga", 0.334, 0.5006, 0.0589], ["Ga", 0.4998, 0.8335, 0.058], ["Ga", 0.5012, 0.3339, 0.0583], ["Ga", 0.6666, 0.6667, 0.0584], ["Ga", 0.8334, 0.9991, 0.0589], ["Ga", 0.6657, 0.1653, 0.0587], ["Ga", 0.8337, 0.5002, 0.0586], ["Ga", 0.9999, 0.8326, 0.0582], ["Ga", 0.9994, 0.333, 0.0593], ["N", 0.0, 0.5, 0.0731], ["N", 0.1667, 0.8333, 0.0731], ["N", 0.0, 0.0, 0.0731], ["N", 0.1667, 0.3333, 0.0731], ["N", 0.3333, 0.6667, 0.0731], ["N", 0.3333, 0.1667, 0.0731], ["N", 0.5, 0.5, 0.0731], ["N", 0.6667, 0.8333, 0.0731], ["N", 0.5, 0.0, 0.0731], ["N", 0.6667, 0.3333, 0.0731], ["N", 0.8333, 0.6667, 0.0731], ["N", 0.8333, 0.1667, 0.0731], ["Ga", 0.0, 0.5, 0.1173], ["Ga", 0.1667, 0.8333, 0.1173], ["Ga", 0.0, 0.0, 0.1173], ["Ga", 0.1667, 0.3333, 0.1173], ["Ga", 0.3333, 0.6667, 0.1173], ["Ga", 0.3333, 0.1667, 0.1173], ["Ga", 0.5, 0.5, 0.1173], ["Ga", 0.6667, 0.8333, 0.1173], ["Ga", 0.5, 0.0, 0.1173], ["Ga", 0.6667, 0.3333, 0.1173], ["Ga", 0.8333, 0.6667, 0.1173], ["Ga", 0.8333, 0.1667, 0.1173], ["N", 0.1667, 0.6667, 0.1318], ["N", 0.3333, 1.0, 0.1318], ["N", 0.1667, 0.1667, 0.1318], ["N", 0.3333, 0.5, 0.1318], ["N", 0.5, 0.8333, 0.1318], ["N", 0.5, 0.3333, 0.1318], ["N", 0.6667, 0.6667, 0.1318], ["N", 0.8333, 1.0, 0.1318], ["N", 0.6667, 0.1667, 0.1318], ["N", 0.8333, 0.5, 0.1318], ["N", 0.0, 0.8333, 0.1318], ["N", 1.0, 0.3333, 0.1318], ["Ga", 0.1667, 0.6667, 0.176], ["Ga", 0.3333, 1.0, 0.176], ["Ga", 0.1667, 0.1667, 0.176], ["Ga", 0.3333, 0.5, 0.176], ["Ga", 0.5, 0.8333, 0.176], ["Ga", 0.5, 0.3333, 0.176], ["Ga", 0.6667, 0.6667, 0.176], ["Ga", 0.8333, 1.0, 0.176], ["Ga", 0.6667, 0.1667, 0.176], ["Ga", 0.8333, 0.5, 0.176], ["Ga", 0.0, 0.8333, 0.176], ["Ga", 1.0, 0.3333, 0.176], ["N", 0.0, 0.5, 0.1905], ["N", 0.1667, 0.8333, 0.1905], ["N", 0.0, 0.0, 0.1905], ["N", 0.1667, 0.3333, 0.1905], ["N", 0.3333, 0.6667, 0.1905], ["N", 0.3333, 0.1667, 0.1905], ["N", 0.5, 0.5, 0.1905], ["N", 0.6667, 0.8333, 0.1905], ["N", 0.5, 0.0, 0.1905], ["N", 0.6667, 0.3333, 0.1905], ["N", 0.8333, 0.6667, 0.1905], ["N", 0.8333, 0.1667, 0.1905], ["Ga", 0.0, 0.5, 0.2347], ["Ga", 0.1667, 0.8333, 0.2347], ["Ga", 0.0, 0.0, 0.2347], ["Ga", 0.1667, 0.3333, 0.2347], ["Ga", 0.3333, 0.6667, 0.2347], ["Ga", 0.3333, 0.1667, 0.2347], ["Ga", 0.5, 0.5, 0.2347], ["Ga", 0.6667, 0.8333, 0.2347], ["Ga", 0.5, 0.0, 0.2347], ["Ga", 0.6667, 0.3333, 0.2347], ["Ga", 0.8333, 0.6667, 0.2347], ["Ga", 0.8333, 0.1667, 0.2347], ["N", 0.1667, 0.6667, 0.2492], ["N", 0.3333, 1.0, 0.2492], ["N", 0.1667, 0.1667, 0.2492], ["N", 0.3333, 0.5, 0.2492], ["N", 0.5, 0.8333, 0.2492], ["N", 0.5, 0.3333, 0.2492], ["N", 0.6667, 0.6667, 0.2492], ["N", 0.8333, 1.0, 0.2492], ["N", 0.6667, 0.1667, 0.2492], ["N", 0.8333, 0.5, 0.2492], ["N", 0.0, 0.8333, 0.2492], ["N", 1.0, 0.3333, 0.2492], ["H", 0.3333, 1.0, 0.2722], ["H", 0.1667, 0.1667, 0.2722], ["H", 0.3333, 0.5, 0.2722], ["H", 0.5, 0.8333, 0.2722], ["H", 0.6667, 0.6667, 0.2722], ["H", 0.6667, 0.1667, 0.2722], ["H", 0.8333, 0.5, 0.2722], ["H", 0.0, 0.8333, 0.2722], ["H", 1.0, 0.3333, 0.2722], ["Hf", 0.5725, 0.6691, 0.7091], ["O", 0.7367, 0.3584, 0.73], ["O", 0.7434, 0.8448, 0.7254], ["O", 0.3866, 0.5186, 0.7289], ["Hf", 0.658, 0.5993, 0.929], ["O", 0.3567, 0.1834, 0.6773], ["Y", 0.3331, 0.9248, 0.865], ["Hf", 0.6239, 0.415, 0.7627], ["Hf", 0.4049, 0.8957, 0.7532], ["O", 0.0208, 0.3697, 0.7286], ["O", 0.3219, 0.77, 0.9032], ["O", 0.9566, 0.8248, 0.7929], ["O", 0.97, 0.5141, 0.6732], ["O", 0.8681, 0.0984, 0.7373], ["O", 0.0888, 0.7852, 0.9044], ["O", 0.5075, 0.6546, 0.9081], ["Hf", 0.7995, 0.526, 0.6978], ["O", 0.1083, 0.863, 0.846], ["O", 0.56, 0.3561, 0.8469], ["O", 0.5033, 0.9967, 0.9548], ["O", 0.369, 0.0625, 0.904], ["O", 0.7794, 0.3064, 0.8454], ["O", 0.548, 0.0348, 0.6765], ["O", 0.3654, 0.0147, 0.7245], ["O", 0.0671, 0.5761, 0.7838], ["O", 0.7001, 0.2312, 0.9031], ["Hf", 0.4362, 0.4203, 0.8218], ["O", 0.3955, 0.7247, 0.7806], ["Hf", 0.1097, 0.1953, 0.8778], ["O", 0.9167, 0.4919, 0.9054], ["O", 0.4847, 0.5024, 0.958], ["O", 0.8081, 0.6726, 0.6724], ["O", 0.1671, 0.3498, 0.9619], ["Hf", 0.3523, 0.3501, 0.7038], ["Hf", 0.1568, 0.9878, 0.8102], ["O", 0.9711, 0.6275, 0.7231], ["Hf", 0.7648, 0.6863, 0.8115], ["O", 0.948, 0.3014, 0.7905], ["Hf", 0.6804, 0.9782, 0.7047], ["O", 0.1777, 0.5035, 0.907], ["O", 0.7383, 0.6084, 0.8862], ["Hf", 0.845, 0.9986, 0.9329], ["O", 0.2199, 0.8921, 0.7785], ["Hf", 0.2522, 0.5756, 0.8639], ["O", 0.8291, 0.5697, 0.7828], ["O", 0.1795, 0.1623, 0.8374], ["O", 0.0067, 0.4924, 0.9594], ["Hf", 0.884, 0.9305, 0.7593], ["O", 0.2516, 0.2792, 0.91], ["O", 0.394, 0.7612, 0.845], ["Hf", 0.0787, 0.2466, 0.8102], ["Hf", 0.5398, 0.1812, 0.7052], ["Hf", 0.9142, 0.4667, 0.8139], ["O", 0.2649, 0.4016, 0.7954], ["Hf", 0.1244, 0.6505, 0.9278], ["O", 0.2936, 0.6489, 0.6744], ["Hf", 0.3045, 0.4529, 0.9326], ["O", 0.6653, 0.8465, 0.9577], ["O", 0.1622, 0.8313, 0.6749], ["O", 0.8318, 0.8237, 0.8475], ["O", 0.333, 0.6622, 0.957], ["O", 0.0429, 0.0035, 0.8929], ["Hf", 0.0357, 0.7227, 0.763], ["O", 0.1866, 0.3421, 0.6753], ["Hf", 0.9451, 0.7824, 0.8761], ["Hf", 0.7553, 0.126, 0.8684], ["O", 0.8382, 0.1471, 0.6774], ["Hf", 0.7296, 0.4233, 0.8774], ["O", 0.1657, 0.8099, 0.9587], ["O", 0.6734, 0.5668, 0.7273], ["O", 0.5906, 0.3916, 0.9147], ["O", 0.6301, 0.8169, 0.6741], ["O", 0.7986, 0.6397, 0.959], ["Hf", 0.867, 0.3218, 0.9337], ["O", 0.1747, 0.1978, 0.7239], ["O", 0.5566, 0.076, 0.8557], ["O", 0.9592, 0.1949, 0.8487], ["O", 0.5832, 0.5414, 0.7903], ["O", 0.5645, 0.6403, 0.8383], ["O", 0.6864, 0.9414, 0.8458], ["O", 0.8594, 0.5855, 0.8424], ["O", 0.4754, 0.3012, 0.7295], ["Y", 0.2292, 0.5328, 0.7609], ["O", 0.0211, 0.0414, 0.6769], ["Hf", 0.0235, 0.212, 0.7013], ["O", 0.6352, 0.1008, 0.7337], ["Hf", 0.52, 0.1937, 0.9313], ["O", 0.7021, 0.3046, 0.9596], ["O", 0.4632, 0.284, 0.7928], ["Hf", 0.4876, 0.8278, 0.9318], ["O", 0.286, 0.4213, 0.8551], ["O", 0.5363, 0.997, 0.7925], ["O", 0.3506, 0.0567, 0.8258], ["O", 0.7152, 0.3048, 0.7868], ["O", 0.0454, 0.086, 0.7858], ["Hf", 0.1448, 0.6622, 0.6945], ["Hf", 0.5544, 0.1886, 0.8194], ["O", 0.6614, 0.3421, 0.6742], ["Y", 0.1756, 0.9933, 0.9313], ["O", 0.082, 0.5145, 0.8422], ["Hf", 0.658, 0.7808, 0.8733], ["O", 0.9974, 0.9979, 0.958], ["O", 0.495, 0.5093, 0.6757], ["O", 0.0098, 0.8795, 0.7379], ["O", 0.6569, 0.947, 0.9028], ["O", 0.9185, 0.1781, 0.9053], ["O", 0.7197, 0.8313, 0.7899], ["O", 0.7993, 0.8174, 0.9093], ["Hf", 0.833, 0.2631, 0.7514], ["O", 0.5034, 0.8237, 0.725], ["Hf", 0.5437, 0.8335, 0.8102], ["Y", 0.1681, 0.9999, 0.7049], ["O", 0.8392, 0.1513, 0.9602], ["O", 0.2222, 0.7195, 0.7371], ["O", 0.3611, 0.1604, 0.9593]]}, "definitions": "The barrier for holes is the channel's valence edge less the insulator's, and that for electrons is the insulator's conduction edge less the channel's. By our own rule, the glass's valence edge passes over one filled level for every 20 anions, which in oxides usually puts it 0.2 to 0.7 eV under the highest, and with nitrogen can put it further. Its conduction edge passes over up to as many empty levels that are spread over fewer than ten atoms.", "notes_on_the_results": {"known_limit": "Against 12 measured cases on GaN and SiC, ten of this method's conduction edges were within about 0.8 eV, as often high as low. MgO's was about 3 eV too low, and that of an oxide of Al and Ti 1.5 eV too high. So a change in the barrier for electrons between insulators was no better than predicting none. "}, "run_times": ["r²SCAN and HSE06 on the channel's crystal (4 atoms): 11 s on 16 vCPUs (Intel Xeon).", "melt, quench and vibrations of the glass with PET-MAD, 6 runs (106 atoms): 2,317 to 2,906 s each on 4 vCPUs (AMD EPYC).", "r²SCAN relaxation of the glass in the DFT code, 6 runs (106 atoms): 122 to 735 s each on 16 vCPUs (AMD EPYC, Intel Xeon).", "levels of the glass in the DFT code, once with HSE06 and twice with dielectric-dependent PBE0, 6 runs (106 atoms): 489 to 1,132 s each on 16 vCPUs (AMD EPYC, Intel Xeon).", "melt and quench of the insulator on the channel with PET-MAD, 10 runs (283 atoms): 680 to 2,618 s each on 16 vCPUs (AMD EPYC, Intel Xeon).", "r²SCAN relaxation of the stack in the DFT code, 10 runs (373 atoms): 371 to 1,405 s each on 16 vCPUs (AMD EPYC, Intel Xeon)."]}